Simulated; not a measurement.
{"formula": "Cs2ThI4Br2", "space_group": "C2/m", "property": "refractive index and optical absorption", "method": {"name": "r²SCAN+rVV10 by independent particles, moved to HSE06's gap, without excitons, local fields, phonons or spin–orbit coupling", "program": "dft", "known_error": "In our tests on 54 crystals with direct gaps over 1.2 eV, it missed the refractive index measured below the gap by 3% on average, while Abbe numbers were about a quarter too high, and absorption near the edge was often only half the measured."}, "notes": ["If p, d or f levels of I form a band edge, spin–orbit coupling mixes them, which can brighten a weak or forbidden transition, though not one that parity forbids, and can shrink the spread between polarisations.", "The onsets rest on HSE06's gap, which is too narrow in such halides, and leave out excitons, which lower a real edge and so take back part of that error. In our tests on five, that gap lay from 1.5 eV under the measured edge of absorption to 0.3 above it.", "The remaining notes are on the crystal's structure and ground state.", "The gap of a halide in r²SCAN+rVV10 is typically 25 to 35% too narrow, by our tests.", "With spin–orbit coupling a gap in r²SCAN+rVV10 is usually too narrow, so it needn't be nearer the real one than the gap without."], "caution": "Some of these results are doubtful; see the notes after them.", "values": {"refractive_index_at_long_wavelengths": 1.94, "electronic_permittivity": 3.77, "refractive_index_at_589_nm": 2.01, "refractive_index_at_589_nm_by_polarisation": {"at 47° from c": 1.97, "at 41° from a": 2.02, "along b": 2.04}, "birefringence_at_long_wavelengths": 0.055, "birefringence_at_589_nm": 0.073, "abbe_number": 19, "onset_of_direct_absorption_at_1_per_μm_eV": 4.25, "onset_above_band_gap_eV": 0.16, "onset_of_direct_absorption_at_10_per_μm_eV": 4.32, "direct_absorption_at_589_nm_per_μm": 0, "efficiency_of_an_ideal_solar_cell_0.5_μm_thick_by_direct_absorption_percent": 0.0}, "structure": {"cell": {"a": 13.854, "b": 8.465, "c": 6.773, "beta": 95.39}, "sites": [["Cs", "4i", 0.3404, 0, 0.7243], ["Th", "2a", 0, 0, 0], ["I", "8j", 0.1001, 0.2592, 0.774], ["Br", "4i", 0.1584, 0, 0.2887]], "relaxed_in": "r²SCAN+rVV10", "starting_structure": "a calculated one from the Alexandria database"}, "ground_state": {"method": "r²SCAN+rVV10", "program": "dft", "energy_above_hull_meV_per_atom": 5, "magnetic_order": "none"}, "notes_on_the_results": {"notes": ["Every transition is moved up by 0.46 eV, which makes the least direct gap 4.09 eV, as in HSE06. That is also its band gap.", "The transition across r²SCAN+rVV10's least direct gap, at Γ, is forbidden or nearly so: its Kane energy 2|p|²/m is under 0.01 eV. The first transition at that point whose mean Kane energy is 1 eV or more lies 0.20 eV higher.", "Some polarisation reaches 1 per μm at 4.20 eV, and at 4.47 eV all of them do, a spread of 0.26 eV. The first polarisation lies along b and the last at 42° from a, 90° apart.", "Up to 11 eV, the mean ε₂, smoothed by 0.1 eV, has peaks of 4.9 at 5.0 eV and 6.1 at 7.3 eV.", "Spin–orbit coupling, which is left out, narrows the least direct gap by 0.14 eV, and may move the onsets by as much."]}, "run_times": {"this_property": ["HSE06 single point with band energies (9 atoms, 18 k-points, bands at 6 k-points): 23 s on 16 vCPUs (Intel Xeon).", "r²SCAN+rVV10 single point with independent-particle optics (9 atoms, 48 k-points, 134 bands, k·p interpolation between the k-points): 1.7 min on 4 vCPUs (Intel Xeon).", "r²SCAN+rVV10 single point with independent-particle optics (9 atoms, 48 k-points, 1 k-point for the optics, 42 empty bands): 54 s on 4 vCPUs (Intel Xeon).", "Together these used 17 vCPU-minutes."]}}